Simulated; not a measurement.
{"formula": "YWN3", "space_group": "P2_1/m", "property": "point defect", "of": {"defect": "N on W's site"}, "method": {"name": "HSE06 supercell at one k-point, with the atoms held where r²SCAN left them after a search in PBEsol, and corrected for its size", "program": "VASP 6.6.1, with our DFT code for the band gap and the permittivities, and pydefect 0.10.1 for the correction"}, "notes": ["Charges from +3 to −1 were calculated, in a supercell of 80 atoms whose images lie 10.9 Å apart. There, at one mean-value k-point, away from Γ, VASP relaxed 16 defect structures with PBEsol, and then, with r²SCAN, the best at each charge that the defect held. A relaxation stops, often at its first step in the second functional, once it is predicted to gain under 4 meV more in the first or 8 meV in the second, and that gain is counted. One that runs out of steps may have up to 50 meV left. The size correction (after Kumagai and Oba) uses a static permittivity of 13 to 24 by axis.", "VASP then ran HSE06 on six of the defect's structures and on the perfect cell, with the atoms held. Those are the states that were stable in r²SCAN or might become so, and the hybrid hasn't tested any other charge. The valence-band top is the perfect cell's highest level, moved by r²SCAN's step from its k-point to the true top, and the gap of 2.4 eV is HSE06's by our DFT code. These values leave out spin–orbit coupling, which hardly changes the ground state's gap.", "This N has no valence electron left to give once the defect's charge is −1, so at +1 and +3 the further holes are on the host's atoms. Only the nearest neighbours are listed, so longer bonds may be left out.", "The remaining notes are on the crystal's structure and ground state.", "The gap in r²SCAN is typically 20 to 30% too narrow, by our tests."], "caution": "Some of these results are doubtful; see the notes after them.", "values": {"host_band_gap_eV": 2.39, "stable_charges": null, "transition_levels": [{"charges": "+3/+1", "above_valence_band_eV": 1.06, "below_conduction_band_eV": 1.33}, {"charges": "+1/-1", "above_valence_band_eV": 1.1, "below_conduction_band_eV": 1.29}]}, "structure": {"cell": {"a": 5.714, "b": 3.633, "c": 7.924, "beta": 108.28}, "sites": [["Y", "2e", 0.2015, 0.25, 0.3998], ["W", "2e", 0.3847, 0.25, 0.8197], ["N", "2e", 0.0728, 0.25, 0.6539], ["N", "2e", 0.5612, 0.25, 0.6637], ["N", "2e", 0.6324, 0.25, 0.0904]], "relaxed_in": "r²SCAN", "starting_structure": "a calculated one from the Materials Project"}, "ground_state": {"method": "r²SCAN", "program": "our DFT code", "energy_above_hull_meV_per_atom": 36, "magnetic_order": "none"}, "notes_on_the_results": {"notes": ["The study in r²SCAN has these doubts. A separate search, for the crystal's doping limits, found this defect lower, with a formation energy at the valence-band top of 13.79 eV at a charge of −3. So which charges are stable isn't settled, nor is any level or energy that this undercuts. The hybrid ran only on its structures, so a level beside a charge of −3 isn't settled here either.", "As the Fermi level rises through the gap, the defect's charge seems to go from +3 to +1, then −1. (+3/+1) lies 1.06 eV above the valence-band top and 1.33 eV below the conduction-band bottom. It takes more than one electron at once (negative U), and there the charge +2 lies 0.22 eV higher. (+1/−1) lies 1.10 eV above the valence-band top and 1.29 eV below the conduction-band bottom. It takes more than one electron at once (negative U), and there the charge 0 lies 0.13 eV higher.", "Counting from the valence-band top, the study from r²SCAN's energies, in the same gap, has (+3/−1) at 0.98 eV.", "At a charge of −1, it has 3 N at 1.32 to 1.41 Å, where W had 5 N at 1.82 to 2.17 Å (of which 2 N are now 2.89 to 3.26 Å away), and lies 0.9 Å off the site, and one Y atom has moved 0.8 Å towards the defect's site. At a charge of +1, it has 3 N at 1.32 to 1.42 Å, where W had 5 N at 1.82 to 2.17 Å (of which 2 N are now 2.64 to 2.72 Å away), and lies 1.0 Å off the site, and two N have formed a bond of 1.41 Å. At a charge of +3, it has 4 N at 1.34 to 2.04 Å, where W had 5 N at 1.82 to 2.17 Å (of which 1 N is now 2.58 Å away), and lies 0.8 Å off the site, and one N atom has moved 1.5 Å off its site, and two N have formed a bond of 1.19 Å.", "At a charge of +2, HSE06 leaves a force of 1.4 eV/Å, net of any in the perfect cell, on an atom of a localised state that misses being stable by 0.22 eV, so that state might gain up to some tenths of an eV by relaxing.", "The remaining notes are on the crystal's structure and ground state.", "The crystal lies 36 meV per atom above another structure of this formula, one from our own calculations in space group Pnma."], "on_the_method": {"known_error": "This sort of defect wasn't checked systematically, but donors' levels deeper than 0.1 eV were 0.3 eV from measured ones on average, and anion vacancies' 0.5 eV."}}, "run_times": {"this_property": ["Our DFT code, r²SCAN single point (10 atoms, 60 k-points): 7 s on 4 vCPUs (AMD EPYC).", "Our DFT code, HSE06 single point with band energies (10 atoms, 60 k-points, bands at 1 k-point): 62 s on 16 vCPUs (AMD EPYC).", "Our DFT code, r²SCAN single point with band energies (10 atoms, 120 k-points, bands at 4 k-points): 9 s on 4 vCPUs (AMD EPYC).", "Our DFT code, r²SCAN DFPT Γ-point phonons, permittivity and Born charges with their ground state (10 atoms, 96 k-points, further k-points of its own for the field's response): 36 s on 16 vCPUs (AMD EPYC).", "pydefect, finite-size charge corrections, 32 runs: 2 to 6 s each on 4 vCPUs, summing to 1.8 min.", "Its runs, timed or not, include those on the perfect crystal, and the semilocal search for the defect's structures."]}}